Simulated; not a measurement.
{"formula": "Ba3CaSe4", "space_group": "P4/mmm", "property": "spin–orbit splittings at the band edges", "method": {"name": "r²SCAN with spin–orbit coupling", "program": "dft", "known_error": "In our tests on 11 semiconductors with no atom heavier than tellurium, r²SCAN's split-off energies were typically 5% under the measured ones (in Carrier and Wei, arXiv:cond-mat/0403409), while its gaps are usually too narrow, and its spin splittings have had only one test against measurement (Sakano et al., arXiv:1205.3005)."}, "notes": ["The bands, and so the gap, were made self-consistent with spin–orbit coupling, with no atom moved.", "The crystal has an inversion, which with time reversal keeps every level twofold, so no band's spins are split.", "The remaining notes are on the crystal's structure and ground state.", "The gap in r²SCAN+rVV10 is typically 20 to 30% too narrow, by our tests."], "caution": "Some of these results are doubtful; see the notes after them.", "values": {"r²SCAN_gap_without_the_coupling_eV": 2.27, "r²SCAN_gap_with_the_coupling_eV": 2.13, "valence_top_at": "Γ", "conduction_bottom_at": "Γ", "valence_spin_splitting_meV": 0, "valence_spin_splitting_coefficient_α_eV_Å": 0, "conduction_spin_splitting_meV": 0, "conduction_spin_splitting_coefficient_α_eV_Å": 0}, "structure": {"cell": {"a": 4.586, "c": 12.873}, "sites": [["Ba", "1a", 0, 0, 0], ["Ba", "2h", 0.5, 0.5, 0.2564], ["Ca", "1b", 0, 0, 0.5], ["Se", "1c", 0.5, 0.5, 0], ["Se", "1d", 0.5, 0.5, 0.5], ["Se", "2g", 0, 0, 0.2635]], "relaxed_in": "r²SCAN+rVV10", "starting_structure": "a calculated one from the Open Quantum Materials Database"}, "ground_state": {"method": "r²SCAN+rVV10", "program": "dft", "energy_above_hull_meV_per_atom": 61, "magnetic_order": "none"}, "notes_on_the_results": {"notes": ["Without the coupling, the valence edge at Γ has three levels within 1.0 meV. With it, the second pair of levels there lies 11 meV lower than the first, and the third 192 meV lower. The closest fit to one threefold level has a split-off energy of 186 meV. That doesn't count as a value, since without the coupling another level lies only 201 meV beyond them, and may be among those pairs.", "Without the coupling, the conduction edge isn't a threefold level that lies clear of the other bands, so it gets no split-off energy.", "The remaining notes are on the crystal's structure and ground state.", "The crystal's relaxation began in space group Pmm2 with 8 atoms in the primitive cell, and ended within 0.03 Å of the higher symmetry of space group P4/mmm."]}, "run_times": {"this_property": ["r²SCAN single point, 2 runs (8 atoms): 12 s (32 k-points) and 15 s (128 k-points) on 4 vCPUs (Intel Xeon).", "r²SCAN single point with band energies, 2 runs (8 atoms, 32 k-points): 11 s (bands at 18 k-points) and 21 s (bands at 42 k-points) on 4 vCPUs (Intel Xeon).", "r²SCAN+SOC single point with band energies (8 atoms, 32 k-points, with a search for the band edges over many further k-points): 5 s on 16 vCPUs (AMD EPYC).", "Together these used 5.3 vCPU-minutes."]}}